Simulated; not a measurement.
{"series": "A free film of polar orthorhombic (Pca2₁) Hf0.5Zr0.5O2 with (011) faces, 8 layers of cations thick, in a 1×2 cell, at its crystal's own lattice, with n × (F⁻ added on the polarisation's positive face and O replaced by F on its negative one) in the cell", "what_changes": "the number n", "about": "These values are gathered from the members' own records, and the series may have further members that aren't given here. A pair of members is compared in the methods that have both. The methods disagree on it if two put it in opposite orders, each by more than any stated margin, and it's otherwise too close to tell if one is within that margin. Signs are counted likewise. A percentage is null where the mean size is within the margin. Agreement between methods doesn't show that they're right.", "quantities": [{"quantity": "the film's energy over the compound's usual crystal, against free HF and H2O at 0 K, in meV per cation", "methods_and_checks": ["Single points, in VASP unless another code is named, on r²SCAN+rVV10 structures that the learned potential PET-MAD searched, at 0 K with static nuclei. One-shot HSE06 is HSE06's energy and levels on r²SCAN+rVV10's orbitals, without self-consistency. It hasn't been checked against measurements. A search with twice the effort, from another seed, found a lower form, by over 0.02 J/m², in 3 of 34 films with an ending or moved ions that keep their phase. The largest gain was 0.09 J/m², or 8% of their mean surface energy. The records give the forms so found, but a film with no such start may have missed as much."], "members": [{"member": "n = 1", "note": "Its faces have over 11 μC/cm² of uncancelled charge. The bare film that its change counts from is only metastable, 0.35 J/m² over one that has left the phase, in r²SCAN+rVV10.", "r²SCAN+rVV10": 491.3, "r²SCAN": 431.5, "PBEsol": 405.8, "LDA": 458.4, "one-shot HSE06": 404.0}, {"member": "n = 3", "note": "Its faces have over 11 μC/cm² of uncancelled charge. The bare film that its change counts from is only metastable, 0.35 J/m² over one that has left the phase, in r²SCAN+rVV10. It seems to have split into two opposed polar domains, so no shift is given.", "r²SCAN+rVV10": 294.1, "r²SCAN": 246.8, "PBEsol": 238.9, "LDA": 269.5, "one-shot HSE06": 240.8}], "agreement": {"margin": 3.0, "all methods": {"on_each_member's_sign": {"agree": 2, "disagree": 0}, "on_each_pair's_order": {"agree": 1, "disagree": 0}}, "r²SCAN against r²SCAN+rVV10": {"on_each_member's_sign": {"agree": 2, "disagree": 0}, "on_each_pair's_order": {"agree": 1, "disagree": 0}, "mean_difference": -53.6, "mean_absolute_difference_as_percent_of_the_mean_size": 13.6, "mean_absolute_difference_in_changes_between_members_as_percent_of_their_mean_size": 6.3}, "PBEsol against r²SCAN+rVV10": {"on_each_member's_sign": {"agree": 2, "disagree": 0}, "on_each_pair's_order": {"agree": 1, "disagree": 0}, "mean_difference": -70.4, "mean_absolute_difference_as_percent_of_the_mean_size": 17.9, "mean_absolute_difference_in_changes_between_members_as_percent_of_their_mean_size": 15.4}, "LDA against r²SCAN+rVV10": {"on_each_member's_sign": {"agree": 2, "disagree": 0}, "on_each_pair's_order": {"agree": 1, "disagree": 0}, "mean_difference": -28.8, "mean_absolute_difference_as_percent_of_the_mean_size": 7.3, "mean_absolute_difference_in_changes_between_members_as_percent_of_their_mean_size": 4.2}, "one-shot HSE06 against r²SCAN+rVV10": {"on_each_member's_sign": {"agree": 2, "disagree": 0}, "on_each_pair's_order": {"agree": 1, "disagree": 0}, "mean_difference": -70.3, "mean_absolute_difference_as_percent_of_the_mean_size": 17.9, "mean_absolute_difference_in_changes_between_members_as_percent_of_their_mean_size": 17.2}}}, {"quantity": "the film's gap, in eV", "methods_and_checks": ["Single points, in VASP unless another code is named, on r²SCAN+rVV10 structures that the learned potential PET-MAD searched, at 0 K with static nuclei. One-shot HSE06 is HSE06's energy and levels on r²SCAN+rVV10's orbitals, without self-consistency. The crystals' ionisation energies in HSE06, one-shot or self-consistent, against 9 from photoemission on oxides and GaN: 7% off on average (our mark is 10%), and 3 are too large in size; the changes between them are 71% off (mark 50%), and 24 of 27 go the right way. This missed our marks. A search with twice the effort, from another seed, found a lower form, by over 0.02 J/m², in 3 of 34 films with an ending or moved ions that keep their phase. The largest gain was 0.09 J/m², or 8% of their mean surface energy. The records give the forms so found, but a film with no such start may have missed as much. One-shot gaps are wider than self-consistent ones by 10% in TiO2, 32% in CeO2, and within 5% of them in our other compounds that had both."], "members": [{"member": "n = 1", "note": "Its faces have over 11 μC/cm² of uncancelled charge. The bare film that its change counts from is only metastable, 0.35 J/m² over one that has left the phase, in r²SCAN+rVV10.", "r²SCAN+rVV10": 3.85, "one-shot HSE06": 5.05}, {"member": "n = 3", "note": "Its faces have over 11 μC/cm² of uncancelled charge. The bare film that its change counts from is only metastable, 0.35 J/m² over one that has left the phase, in r²SCAN+rVV10. It seems to have split into two opposed polar domains, so no shift is given.", "r²SCAN+rVV10": 4.03, "one-shot HSE06": 5.21}], "agreement": {"margin": 0.05, "one-shot HSE06 against r²SCAN+rVV10": {"on_each_member's_sign": {"agree": 2, "disagree": 0}, "on_each_pair's_order": {"agree": 1, "disagree": 0}, "mean_difference": 1.19, "mean_absolute_difference_as_percent_of_the_mean_size": 30.2, "mean_absolute_difference_in_changes_between_members_as_percent_of_their_mean_size": 11.1}}}, {"quantity": "the energy of the change from the bare film, against free HF and H2O at 0 K, in eV for each pair of charges", "methods_and_checks": ["Single points, in VASP unless another code is named, on r²SCAN+rVV10 structures that the learned potential PET-MAD searched, at 0 K with static nuclei. One-shot HSE06 is HSE06's energy and levels on r²SCAN+rVV10's orbitals, without self-consistency. It hasn't been checked against measurements. A search with twice the effort, from another seed, found a lower form, by over 0.02 J/m², in 3 of 34 films with an ending or moved ions that keep their phase. The largest gain was 0.09 J/m², or 8% of their mean surface energy. The records give the forms so found, but a film with no such start may have missed as much."], "members": [{"member": "n = 1", "note": "Its faces have over 11 μC/cm² of uncancelled charge. The bare film that its change counts from is only metastable, 0.35 J/m² over one that has left the phase, in r²SCAN+rVV10.", "r²SCAN+rVV10": -4.558, "r²SCAN": -4.571, "PBEsol": -4.24, "LDA": -4.292, "one-shot HSE06": -4.494}, {"member": "n = 3", "note": "Its faces have over 11 μC/cm² of uncancelled charge. The bare film that its change counts from is only metastable, 0.35 J/m² over one that has left the phase, in r²SCAN+rVV10. It seems to have split into two opposed polar domains, so no shift is given.", "r²SCAN+rVV10": -3.622, "r²SCAN": -3.494, "PBEsol": -3.194, "LDA": -3.445, "one-shot HSE06": -3.239}], "agreement": {"margin": 0.03, "all methods": {"on_each_member's_sign": {"agree": 2, "disagree": 0}, "on_each_pair's_order": {"agree": 1, "disagree": 0}}, "r²SCAN against r²SCAN+rVV10": {"on_each_member's_sign": {"agree": 2, "disagree": 0}, "on_each_pair's_order": {"agree": 1, "disagree": 0}, "mean_difference": 0.0575, "mean_absolute_difference_as_percent_of_the_mean_size": 1.7, "mean_absolute_difference_in_changes_between_members_as_percent_of_their_mean_size": 15.1}, "PBEsol against r²SCAN+rVV10": {"on_each_member's_sign": {"agree": 2, "disagree": 0}, "on_each_pair's_order": {"agree": 1, "disagree": 0}, "mean_difference": 0.373, "mean_absolute_difference_as_percent_of_the_mean_size": 9.1, "mean_absolute_difference_in_changes_between_members_as_percent_of_their_mean_size": 11.8}, "LDA against r²SCAN+rVV10": {"on_each_member's_sign": {"agree": 2, "disagree": 0}, "on_each_pair's_order": {"agree": 1, "disagree": 0}, "mean_difference": 0.222, "mean_absolute_difference_as_percent_of_the_mean_size": 5.4, "mean_absolute_difference_in_changes_between_members_as_percent_of_their_mean_size": 9.5}, "one-shot HSE06 against r²SCAN+rVV10": {"on_each_member's_sign": {"agree": 2, "disagree": 0}, "on_each_pair's_order": {"agree": 1, "disagree": 0}, "mean_difference": 0.224, "mean_absolute_difference_as_percent_of_the_mean_size": 5.5, "mean_absolute_difference_in_changes_between_members_as_percent_of_their_mean_size": 34.1}}}, {"quantity": "the vacuum's level beside the polarisation's negative face, over that beside its positive one, in eV", "methods_and_checks": ["Single points, in VASP unless another code is named, on r²SCAN+rVV10 structures that the learned potential PET-MAD searched, at 0 K with static nuclei. One-shot HSE06 is HSE06's energy and levels on r²SCAN+rVV10's orbitals, without self-consistency. It hasn't been checked against measurements. A search with twice the effort, from another seed, found a lower form, by over 0.02 J/m², in 3 of 34 films with an ending or moved ions that keep their phase. The largest gain was 0.09 J/m², or 8% of their mean surface energy. The records give the forms so found, but a film with no such start may have missed as much."], "members": [{"member": "n = 1", "note": "Its faces have over 11 μC/cm² of uncancelled charge. The bare film that its change counts from is only metastable, 0.35 J/m² over one that has left the phase, in r²SCAN+rVV10.", "r²SCAN+rVV10": 0.22, "r²SCAN": 0.22, "PBEsol": 0.2, "LDA": 0.2}, {"member": "n = 3", "note": "Its faces have over 11 μC/cm² of uncancelled charge. The bare film that its change counts from is only metastable, 0.35 J/m² over one that has left the phase, in r²SCAN+rVV10. It seems to have split into two opposed polar domains, so no shift is given.", "r²SCAN+rVV10": -0.11, "r²SCAN": -0.11, "PBEsol": -0.1, "LDA": -0.09}], "agreement": {"margin": 0.05, "all methods": {"on_each_member's_sign": {"agree": 2, "disagree": 0}, "on_each_pair's_order": {"agree": 1, "disagree": 0}}, "r²SCAN against r²SCAN+rVV10": {"on_each_member's_sign": {"agree": 2, "disagree": 0}, "on_each_pair's_order": {"agree": 1, "disagree": 0}, "mean_difference": 0.0, "mean_absolute_difference_as_percent_of_the_mean_size": 0.0, "mean_absolute_difference_in_changes_between_members_as_percent_of_their_mean_size": 0.0}, "PBEsol against r²SCAN+rVV10": {"on_each_member's_sign": {"agree": 2, "disagree": 0}, "on_each_pair's_order": {"agree": 1, "disagree": 0}, "mean_difference": -0.005, "mean_absolute_difference_as_percent_of_the_mean_size": 9.1, "mean_absolute_difference_in_changes_between_members_as_percent_of_their_mean_size": 9.1}, "LDA against r²SCAN+rVV10": {"on_each_member's_sign": {"agree": 2, "disagree": 0}, "on_each_pair's_order": {"agree": 1, "disagree": 0}, "mean_difference": 0.0, "mean_absolute_difference_as_percent_of_the_mean_size": 12.1, "mean_absolute_difference_in_changes_between_members_as_percent_of_their_mean_size": 12.1}}}]}